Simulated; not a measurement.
{"capacitor": "A film of polar (Pca2₁) ZrO₂ (001), 8 cation planes thick, at the polar bulk's lattice, between Cr(110) electrodes", "model": "It's a periodic stack at 0 K, which starts as one domain with abrupt, coherent interfaces, though the search may move their outermost anions. One slab of the electrode joins the film's top to the next image's bottom, which shorts the capacitor. The cell's area is 80.0 Å², each plane has 6 of the film's cations, and the electrodes are strained onto it. Unless a change is named, the film starts stoichiometric, with each face ending in half of a plane of O, one for each outermost cation. Polarisation is counted from the cubic fluorite's, with every O kept between its two planes of cations.", "method": "Plane-wave PAW DFT in VASP 6.6.1 at 520 eV, with 3 irreducible k-points, Gaussian smearing of 0.15 eV and no spin. For each face the learned potential PET-MAD proposed structures, from a basin-hopping search of the registry and the outermost atoms' places, at one orientation of the electrode. Where it found several low ones, they were ranked by three DFT steps each, in a film of 6 cation planes whose middle was held as in the bulk. The whole stack's atoms and its third cell vector were then relaxed in r²SCAN+rVV10, with PET-MAD proposing the steps. Every other method is a single point on that structure. A barrier is the distance from the Fermi level to the film's band edge, extrapolated to its outermost cations along the straight line of the electrostatic potential at its middle's atoms, whose slope is the field. In a polar (001) fluorite that line is fitted with a tail from each face, which falls to 31% a plane, so its field is the one that the middle would have without the faces' distortions. r²SCAN+rVV10's edges are those of a crystal that repeats the film's middle, on a Γ-centred mesh and without spin–orbit coupling. Each other method's edges are those, moved by its difference from r²SCAN+rVV10 in the bulk. r²SCAN+rVV10, PBEsol, LDA and RPBE, whose gaps are too small, are each self-consistent in the whole stack. The values with HSE06's edges keep r²SCAN+rVV10's potential and Fermi level in the stack. The polarisation is the Berry phase of the crystal that repeats the middle, and the displacement field adds the electrons' response to the film's field, by PBEsol's optical permittivity. A layer's offset is null where it lacks a fifth or more of the bulk's anions. A contact is a pair within 1.2 times the sum of its covalent radii, and isn't a bond where anions lie between two metals.", "known_errors": "These ideal interfaces miss our marks against measured ones, which are rough, oxidised and full of defects. Our 52 barriers with HSE06's edges are a mean of 0.6 eV (28%) off, counting three that we couldn't calculate as wholly wrong, and their changes between electrodes 0.47 eV (94%), with 71% of signs right. In GaN the Fermi level always came out too near the valence band, by up to 1.2 eV. In our own tests, HSE06 in the whole stack differed from its edges alone by a mean of 0.15 eV, and by up to 0.7 (25%). An electrode twice as thick moved two stacks' barriers by up to 0.07 eV (3%), and Quantum ESPRESSO matched VASP's PBEsol barriers to a mean of 0.01 eV (under 1%). The barriers' changes on switching also miss our mark. Eight are a mean of 0.7 eV (130%) from measured ones, which is worse than guessing no change. SrRuO₃'s screening length on BaTiO₃ is 2.1 and 3.4 times two measured ones. An electrode twice as thick moved two stacks' changes by 0.05 eV (14 and 10%). Faces of nearly the same energy can have very different barriers, and the search can miss a lower one. Between HfO₂, Hf₀.₅Zr₀.₅O₂ and ZrO₂ on one electrode, beyond the usual shift between those films, 30% of the barriers differed by over 0.25 eV (14% of their mean), and the worst by 2.5 eV, which can reverse the change on switching. So such a difference may come from the face that was found, and not from the film or electrode.", "numerical_checks": "The relaxation took 11 DFT points, and left a largest force of 0.029 eV/Å. With the faces' tails fitted, r²SCAN+rVV10's voltage across the film, as the top's barrier less the bottom's, is -0.19 V, where a plain line gives -0.31. A single point with spin gave no converged result. A finer k-mesh moves PBEsol's barriers by up to 0.006 eV (0.2% of its gap), and the voltage across the film from -0.146 to -0.154 V (by 5%).", "the_film's_bulk": {"lattice": "stress-free", "atoms_in_its_cell": 12, "that_cell's_r²SCAN+rVV10_edges_A": [5.269, 5.059, 5.081], "angles_deg": [90.0, 90.0, 90.0], "gaps_eV": {"r²SCAN+rVV10": 4.39, "PBEsol": 3.83, "LDA": 3.79, "RPBE": 3.93, "TASK": 5.1, "HSE06": 5.53}, "the_polar_phase's_r²SCAN+rVV10_polarisation_across_the_film_uC_per_cm2": 54.3, "its_PBEsol_optical_permittivity": 5.43}, "the_electrodes": {"crystal": "bcc Cr", "face": "Cr(110)", "r²SCAN+rVV10_bulk_a_b_c_A": [2.82, 2.82, 2.82], "principal_strains_to_fit_the_film_percent": [-0.3, -4.9], "atomic_planes": 5, "atoms_in_its_first_plane": {"Cr": 15}}, "on_switching": {"about": "The downward state is the upward one inverted. Each polarity has its own lowest interfaces, so these include any change in their bonding or registry, which a real electrode may not follow. The effective screening length is ε₀ times the barrier's change over the displacement field's, and is negative where that bonding outweighs the imperfect screening.", "either_electrode": {"electron_barrier_with_the_polarisation_pointing_away_less_towards_it_eV": {"r²SCAN+rVV10": 0.19, "PBEsol": 0.15, "LDA": 0.15, "RPBE": 0.14, "the_methods_agree_in_sign": "yes", "PBEsol_on_a_finer_k-mesh": 0.15}, "r²SCAN+rVV10_effective_screening_length_A": 0.017}}, "polarised_upwards": {"outcome": "It stays polar, with 95% of the bulk's polarisation across its middle.", "between_the_outermost_cation_planes_A": 17.68, "barriers_at_the_bottom_and_top_eV": {"HSE06's edges on r²SCAN+rVV10's line-up": {"for_electrons": [1.77, 1.58], "for_holes": [3.8, 3.99]}, "r²SCAN+rVV10": {"for_electrons": [1.36, 1.17], "for_holes": [3.07, 3.27]}, "PBEsol": {"for_electrons": [1.13, 0.98], "for_holes": [2.74, 2.89]}, "LDA": {"for_electrons": [1.09, 0.94], "for_holes": [2.74, 2.89]}, "RPBE": {"for_electrons": [1.18, 1.03], "for_holes": [2.79, 2.93]}, "PBEsol_on_a_finer_k-mesh": {"for_electrons": [1.13, 0.97], "for_holes": [2.74, 2.89]}}, "upward_field_in_the_film_MV_per_cm": {"r²SCAN+rVV10": -1.1, "PBEsol": -0.8, "LDA": -0.8, "RPBE": -0.8}, "r²SCAN+rVV10_in_the_middle": {"upward_polarisation_of_its_structure_at_no_field_uC_per_cm2": 51.5, "upward_displacement_field_uC_per_cm2": 51.0, "strain_across_the_film_percent": -0.1}, "r²SCAN+rVV10_cation_planes_from_the_bottom": {"height_A": [0.0, 2.51, 5.06, 7.6, 10.14, 12.68, 15.23, 17.68], "cations'_offset_above_their_layer's_anions_A": [null, 0.26, 0.27, 0.28, 0.28, 0.28, 0.28, null], "that_offset_in_the_bulk_A": [0.29, 0.29, 0.29, 0.29, 0.29, 0.29, 0.29, 0.29], "states_at_the_Fermi_level_per_eV_and_cation": [0.11, 0.0075, 0.00043, 4.6e-05, 8.3e-05, 0.0011, 0.012, 0.18], "cations'_mean_Bader_charge_e": [2.41, 2.68, 2.68, 2.68, 2.68, 2.68, 2.67, 2.24]}, "r²SCAN+rVV10_interfaces": {"bottom": {"outermost_cations_to_the_electrode's_first_plane_A": 2.66, "that_plane's_buckling_A": 0.35, "outermost_non-metals'_heights_beyond_those_cations_A": {"O": [1.22, 1.26, 1.27, 1.3, 1.31, 1.47]}, "contacts_from_the_film_to_the_electrode": [{"pair": "O–Cr", "per_nm2": 23.8, "shortest_and_mean_A": [1.89, 2.02]}, {"pair": "Zr–Cr", "per_nm2": 32.5, "shortest_and_mean_A": [2.85, 3.24]}], "Bader_charge_of_the_electrode's_nearer_half_e_per_nm2": 3.67, "outermost_non-metals'_mean_Bader_charges_e": {"O": -1.3}, "search": "PET-MAD relaxed 192 structures, and DFT tried 4. In J/m² over the chosen one they had 0.00, 0.11, 0.04, 0.10 in r²SCAN+rVV10, roughly, and 0.00, 0.07, 0.08, 0.08 on PET-MAD."}, "top": {"outermost_cations_to_the_electrode's_first_plane_A": 2.42, "that_plane's_buckling_A": 0.53, "outermost_non-metals'_heights_beyond_those_cations_A": {"O": [0.22, 0.63, 0.67, 0.78, 0.84, 0.96]}, "contacts_from_the_film_to_the_electrode": [{"pair": "O–Cr", "per_nm2": 16.3, "shortest_and_mean_A": [1.92, 2.06]}, {"pair": "Zr–Cr", "per_nm2": 40.0, "shortest_and_mean_A": [2.62, 3.16]}], "Bader_charge_of_the_electrode's_nearer_half_e_per_nm2": 1.31, "outermost_non-metals'_mean_Bader_charges_e": {"O": -1.32}, "search": "PET-MAD relaxed 192 structures, and DFT tried 4. In J/m² over the chosen one they had 0.13, 0.14, 0.00, 0.17 in r²SCAN+rVV10, roughly, and -0.01, -0.00, 0.00, 0.03 on PET-MAD."}}, "r²SCAN+rVV10_structure": {"formula": "O96Zr48Cr75", "cell_A": [[5.269, 5.059, 0.0], [-5.269, 10.118, 0.0], [-1.297, 1.529, 30.95]], "only_these_atoms_are_printed": "those from 0.7 Å inside the outermost cations' planes to 3.7 Å outside", "atoms_x_y_z_A": "Cr 2.35 6.53 -2.89; Cr -0.12 5.31 -2.87; Cr 0.58 9.96 -2.76; Cr -1.79 8.43 -2.72; Cr -2.18 6.19 -2.70; Cr 0.98 12.15 -2.69; Cr 1.56 1.81 -2.68; Cr 4.34 5.56 -2.66; Cr 2.70 8.89 -2.62; Cr 1.97 4.24 -2.58; Cr 0.23 7.56 -2.58; Cr -0.55 2.82 -2.57; Cr -1.59 10.88 -2.55; Cr -1.12 13.17 -2.55; Cr -3.96 9.63 -2.54; O 1.21 5.85 -1.47; O 0.90 3.11 -1.31; O 1.14 8.77 -1.30; O 3.46 4.29 -1.27; O 0.54 13.39 -1.26; O -2.28 9.47 -1.22; Zr -2.90 7.60 -0.06; Zr -0.21 4.98 -0.04; Zr -0.27 10.01 -0.03; Zr 2.48 2.56 0.03; Zr 2.38 7.54 0.04; Zr 5.08 4.95 0.06; O -1.91 5.95 0.67; Zr -0.24 7.38 17.50; Zr 2.55 9.92 17.68; Zr -0.10 12.50 17.68; Zr -2.73 10.20 17.69; Zr 0.17 2.77 17.76; Zr 2.76 5.00 17.77; O -3.03 12.26 17.90; O 4.30 6.25 18.31; O -0.80 10.63 18.35; O 1.71 11.64 18.46; O 1.61 6.82 18.52; O -0.87 5.65 18.64; Cr 2.36 2.29 19.82; Cr 3.22 7.09 19.90; Cr 0.80 5.62 19.96; Cr -1.01 9.09 19.99; Cr -3.57 7.76 20.04; Cr 1.12 8.15 20.05; Cr -0.08 0.83 20.06; Cr -1.61 4.36 20.08; Cr 1.44 10.41 20.15; Cr -0.40 13.71 20.17; Cr -0.83 11.40 20.18; Cr -1.37 6.80 20.19; Cr -3.30 10.01 20.31; Cr 2.75 4.52 20.34; Cr 0.44 3.27 20.35"}}, "run_times": ["r²SCAN+rVV10 relaxation of the film's bulk crystal in VASP (12 atoms): 608 s on 32 vCPUs (AMD EPYC).", "r²SCAN+rVV10, PBEsol, LDA, RPBE, TASK band edges of the film's bulk crystal in VASP (12 atoms): 92 s on 32 vCPUs (AMD EPYC).", "HSE06 band edges of the film's bulk crystal in VASP (12 atoms): 2,387 s on 32 vCPUs (AMD EPYC).", "r²SCAN+rVV10 Berry phases and PBEsol optical permittivity of the film's bulk crystal in VASP (12 atoms): 736 s on 32 vCPUs (AMD EPYC).", "r²SCAN+rVV10 relaxation of an electrode's bulk crystal in VASP (2 atoms): 142 s on 16 vCPUs (AMD EPYC).", "search for an interface's structure with the learned potential PET-MAD, 2 runs (147 atoms): 903 to 974 s each on 32 vCPUs (AMD EPYC).", "first relaxation of a capacitor with the learned potential PET-MAD, 8 runs (183 to 219 atoms): 14 to 66 s each on 8 vCPUs (AMD EPYC).", "r²SCAN+rVV10 relaxation of a capacitor in VASP, with steps from PET-MAD, 9 runs (183 to 219 atoms): 5,169 to 16,810 s each on 32 vCPUs (AMD EPYC, Intel Xeon).", "r²SCAN+rVV10 single point of a capacitor in VASP, with Bader charges by critic2 (219 atoms): 4,241 s on 32 vCPUs (Intel Xeon).", "PBEsol, LDA, RPBE single points of a capacitor in VASP (219 atoms): 4,718 s on 32 vCPUs (Intel Xeon).", "PBEsol single point of a capacitor in VASP (219 atoms): 2,573 s on 32 vCPUs (Intel Xeon).", "r²SCAN+rVV10 single point of a capacitor with spin in VASP, with no result as it passed its time limit: 28,804 s on 32 vCPUs (AMD EPYC).", "single points of a capacitor in VASP, with no result: 8,120 s on 32 vCPUs (AMD EPYC).", "r²SCAN+rVV10 band edges and Berry phase of a crystal that repeats the film's middle in VASP (12 atoms): 168 s on 32 vCPUs (AMD EPYC)."]}